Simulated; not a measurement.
{"formula": "MnIrCuGa", "space_group": "F-43m", "property": "magnetocrystalline anisotropy and orbital moments", "method": {"name": "r²SCAN with spin–orbit coupling, in the projected form, by second variation, summed by tetrahedra", "program": "dft", "known_error": "On 20 ferromagnetic metals in our tests, given their measured structures and orders, it had the measured easy direction for 16 and the anisotropy constant within a factor of two for 10, but another order can reverse its sign. r²SCAN has no unique form for spins that can tilt. On 60 random magnets with small cells, in the DFT code but with smearing, older PAW data and coarser k-meshes, the spin–orbit part in its multicollinear form, which we trust less, differed from the projected form's by a median of 21%, and had the other sign for 6. In the projected form, second variation came within 10% of self-consistent runs for 56 of the 58 of those that had both."}, "notes": ["In the calculated order, spins are opposed in half of the Mn–Mn pairs at 4.25 Å and in all at 6.01 Å. The real crystal's pattern can be another.", "With so heavy an element, second variation can be a third off a self-consistent result.", "The anisotropy is for 0 K, and includes the dipolar energy. We haven't tested the orbital moments against measurements.", "The remaining notes are on the crystal's structure and ground state.", "r²SCAN can give a metal moments that are too large, or that the real one lacks, and can choose the wrong order."], "caution": "The crystal's structure or ground state is in some doubt; see the notes after the results.", "values": {"anisotropy_constant_MJ_per_m3": 8.85, "anisotropy_energy_meV_per_magnetic_atom": 3.0, "easy_axis": "[1 −1 1]", "direction_is_clear_of_the_k_point_error": true, "orbital_moments_μB": {"spins along [1 −1 1]": {"Mn": 0.033, "Ir": -0.016, "Ga": 0.0}, "spins along [110]": {"Mn": 0.048, "Ir": 0.005, "Ga": -0.008}}}, "structure": {"cell": {"a": 6.006}, "sites": [["Mn", "4a", 0, 0, 0], ["Ir", "4c", 0.25, 0.25, 0.25], ["Cu", "4d", 0.75, 0.75, 0.75], ["Ga", "4b", 0.5, 0.5, 0.5]], "relaxed_in": "r²SCAN", "starting_structure": "a calculated one from the Open Quantum Materials Database"}, "ground_state": {"method": "r²SCAN", "program": "dft", "energy_above_hull_meV_per_atom": 17, "magnetic_order": "antiferromagnetic"}, "notes_on_the_results": {"notes": ["Spin–orbit coupling is added to the collinear state by second variation. In r²SCAN the spin moments within atomic spheres are Mn ±3.71, Ir ±0.12 μB.", "The easy axis is [1 −1 1]. Spins at right angles to it, along [110], cost 2.99 meV per magnetic atom more, so K = 8.85 MJ/m³, to within about 0.08 from the k-points and how they are summed. The order has less symmetry than the crystal, and this is for the domain whose spins are reversed by the shortest step along [101] and kept by that along [011].", "In meV per magnetic atom, the energy along [110] less that along [1 −1 1] is made of +3.10 from spin–orbit coupling in second variation with smearing, −0.03 from removing the smearing and −0.08 from the dipolar fields between the atoms (without a sample's shape). Half the change in each element's spin–orbit energy is Mn −0.28, Ir +3.21, Cu +0.09, Ga +0.04. That splits what two elements cause together equally between them, and would add up to the first part if second order were exact.", "Orbital moments are means over a site's atoms, projected on orthogonalised (Löwdin) atomic orbitals, in second variation, and positive where parallel to the atom's spin.", "The dipolar part is summed over the spin density of the run without spin–orbit coupling. It leaves out each atom's field on itself, taking an atom to be all the points that lie nearest to it.", "In its projected form, r²SCAN sees the spin density only along the direction that is being tested, so a tilt of the spins away from that direction has no exchange field.", "The finest k-mesh has 3,136 points. The directions' energies are summed on it by tetrahedra, which have no smearing but converge more slowly with the k-mesh. The density, the spin and orbital moments and the elements' shares have a Gaussian smearing of 0.1 eV. The PAW data and the cutoff, of 627 eV, are the defaults of the DFT code.", "The remaining notes are on the crystal's structure and ground state.", "In its magnetic order, a distortion strains the crystal by up to 0.3% and shifts atoms by up to 0.05 Å, which is averaged out in the structure that is given."]}, "run_times": {"this_property": ["r²SCAN single point (8 atoms, 392 k-points, spin-polarised): 21 s on 4 vCPUs (Intel Xeon).", "NumPy and SciPy, dipolar sum over the spin density: 3 s on 4 vCPUs (Intel Xeon).", "r²SCAN single point with force-theorem magnetic anisotropy, continued from the converged state, 2 runs (8 atoms, 392 k-points, spin-polarised): 54 s and 3.6 min (3,136-point k-mesh for the non-self-consistent bands) on 4 vCPUs (Intel Xeon).", "Together these used 20 vCPU-minutes."]}}